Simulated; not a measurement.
{"formula": "YTe", "space_group": "P6_3/mmc", "property": "optical response and colour of a metal", "method": {"name": "r²SCAN+rVV10", "program": "dft", "known_error": "In our tests on 21 metals, its reflectance near 633 nm missed the measured one by 4 percentage points in the median, but by 19 to 28 in copper, TiN and AuAl₂, and in an earlier test by 38 in VN."}, "notes": ["The spectrum is that of independent particles, without local fields or spin–orbit coupling. The free electrons' damping isn't calculated, but taken as 0.1 eV. The transitions between bands are smeared by 0.1 eV, and their lifetimes, which would smooth peaks and dips, are left out.", "A reflectance is a flat surface's at normal incidence, and the colour is that of its mirror reflection in daylight. They and ε are means over polarisations. The film is free-standing and has that mean ε, and the sunlight is AM1.5G. The sphere is far smaller than the wavelength, and a value for a range is a mean over photon energy. The dip is the lowest clear local minimum from 390 to 750 nm, and its place is only rough.", "The lowest plasmon is taken as the first energy at which ε₁ rises through zero with an ε₂ under 2, or under 5 if that zero is sharp. The strongest peak of energy loss can lie far higher. Over 8 eV ε₁ often grazes zero, so the plasmon can be many eV wide, and another zero could have counted. Its energy hasn't been tested against measurement."], "values": {"unscreened_plasma_energy_of_free_electrons_eV": 2.43, "least_unscreened_plasma_energy_over_polarisations_eV": 2.01, "polarisation_of_plasmon_and_onset": "across c", "lowest_plasmon_eV": 15.91, "interband_onset_eV": null, "reflectance_percent": {"450 nm": 17, "550 nm": 40, "633 nm": 59, "650 nm": 61}, "permittivity_at_633_nm": {"ε1": -5.2, "ε2": 5.4}, "dip_in_reflectance": {"wavelength_nm": 420, "reflectance_percent": 16}, "interband_ε2": {"0.5 eV": 57, "0.75 eV": 51, "1 eV": 35, "1.25 eV": 21, "1.5 eV": 14, "2 eV": 5.0, "3 eV": 2.9, "5 eV": 8.2}, "plasmonic_quality_−ε1/ε2_at_633_nm": 0.97, "colour_CIELAB": {"L*": 70, "a*": 12, "b*": 36, "C*": 38}, "sunlight_absorbed_by_an_opaque_piece_percent": 46, "daylight_through_a_10_nm_film_percent": 67, "width_of_hyperbolic_range_eV": 0.0, "absorption_of_a_small_sphere_in_water_um2_per_um3": {"400 to 700 nm": 32, "700 to 1350 nm": 8.0}, "mean_interband_ε2_from_800_to_2500_nm": 35}, "structure": {"cell": {"a": 4.276, "c": 14.66}, "sites": [["Y", "4f", "1/3", "2/3", 0.6179], ["Te", "2a", 0, 0, 0], ["Te", "2c", "1/3", "2/3", 0.25]], "relaxed_in": "r²SCAN+rVV10", "starting_structure": "a calculated one from the Open Quantum Materials Database"}, "ground_state": {"method": "r²SCAN+rVV10", "program": "dft", "energy_above_hull_meV_per_atom": 0, "magnetic_order": "none"}, "notes_on_the_results": {"notes": ["The free electrons' plasma energy is 2.43 eV (2.6 across c and 2.0 along c). The plasmon is given for light polarised across c, where the crystal conducts best. That polarisation's ε₁ first rises through zero at 2.35 eV, but with an ε₂ of 2.7 that is too damped to count as a plasmon. With such a loss a zero counts only if its width is under a fifth of its energy, and this one's width is 0.51 eV. The lowest zero that is sharp, or has little loss, is the plasmon at 15.91 eV.", "Up to 8 eV, the mean ε₂ of the transitions between bands has a local peak of 8.7 at 6.4 eV. For light polarised across c, the ε₂ of the transitions between bands is already over 1 at 0.3 eV, the lowest energy that is looked at, so no onset is given. A clear window, in which it stays under 1 just above the plasmon, is looked for only where the plasmon lies under 5 eV.", "At 633 nm, by axis, ε is −3.9 + 4.7i across c and −8.0 + 6.7i along c. Depending on the polarisation, it reflects 54% across c and 68% along c, a contrast of 13 points by the unrounded values.", "Between 0.5 and 5 eV, a small sphere of it in water absorbs with its most prominent peak at 2.20 eV, where its cross-section for each volume is 52 μm² per μm³ and ε is −4.1 + 4.4i for the polarisation that absorbs most. The sphere's plasmon needs ε₁ near −3.5 and a small ε₂.", "From 0.3 eV, the lowest energy that is looked at, to 1.06 eV, ε₁ is negative for one polarisation and positive for another, and that is the widest of several such stretches. But to count as hyperbolic it has to be larger in size than ε₂ in both, and no such range is 0.05 eV wide. Within that stretch it comes nearest at 0.33 eV, where ε is −28 + 95i across c and 19 + 62i along c."]}, "run_times": {"this_property": ["r²SCAN+rVV10 single point with independent-particle optics (8 atoms, 300 k-points, 139 bands, k·p interpolation between the k-points): 74 s on 4 vCPUs (AMD EPYC)."]}}